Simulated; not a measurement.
{"formula": "ZnGa4As4S", "space_group": "R3m", "property": "doping limits", "method": {"name": "r²SCAN supercells of the charged native defects, at one k-point, corrected for their size, and set against HSE06's band edges", "program": "VASP 6.6.1, with our DFT code for the band edges and the permittivity, and pydefect 0.10.1 for the correction", "known_error": "Where two crystals' limits differed by 0.75 eV or more, the one with the lower value had reached the higher measured carrier density in 26 of 26 p-type pairs, mostly against three oxides, and 36 of 47 n-type ones, and in wide gaps the limits can be too hopeful by 0.7 eV or more."}, "notes": ["A limit is the Fermi level at which the first of these native defects costs nothing, and says nothing of whether a dopant dissolves or is shallow."], "values": {"host_band_gap_eV": 1.42, "p_type_limit_above_valence_band_eV": -0.4, "n_type_limit_below_conduction_band_eV": 0.37, "growth_for_these_limits": "the best for each doping"}, "structure": {"cell": {"a": 3.977, "c": 48.6}, "sites": [["Zn", "3a", 0, 0, 0], ["Ga", "3a", 0, 0, 0.1994], ["Ga", "3a", 0, 0, 0.3978], ["Ga", "3a", 0, 0, 0.6003], ["Ga", "3a", 0, 0, 0.7985], ["As", "3a", 0, 0, 0.1486], ["As", "3a", 0, 0, 0.5496], ["As", "3a", 0, 0, 0.7477], ["As", "3a", 0, 0, 0.9505], ["S", "3a", 0, 0, 0.3501]], "relaxed_in": "r²SCAN", "starting_structure": "a calculated one, made by putting other elements into a structure from the Materials Project or the Crystallography Open Database and relaxing it with the learned potential PET-OMat"}, "ground_state": {"method": "r²SCAN", "program": "our DFT code", "energy_above_hull_meV_per_atom": 22, "magnetic_order": "none"}, "notes_on_the_results": {"notes": ["The limits are from vacancies of Zn, Ga, As and S; interstitial Zn, Ga, As and S; the antisites S on As, S on Zn, S on Ga, As on Zn, As on Ga, Zn on S, Zn on As, Ga on S, Ga on Zn, As on S, Zn on Ga and Ga on As. Of the sites of Ga and As, only three each were calculated. Net charges are in brackets, with any spin. With its electrons paired, each is taken at its usual charges, or, if it has none, at growing charges of both signs, up to one that is too great for it, and beyond 4 only as far as its ions' full charges lead. Unpaired electrons are tried where one of those states has a level for them. A listed state needn't be the defect's stable one anywhere in the gap, and at a high charge may include carriers that the host traps beside it. The supercell has 70 atoms, and its images lie 10.5 Å apart. There, at one mean-value k-point, away from Γ, VASP relaxed 161 defect structures with PBEsol, and then, with r²SCAN, each defect's best at each charge that it held. A relaxation stops, often at its first step in the second functional, once it is predicted to gain under 4 meV more in the first or 8 meV in the second, and that gain is counted. One that runs out of steps may have up to 50 meV left. The size correction (after Kumagai and Oba) uses a static permittivity of 12.3 to 12.8 by axis.", "Aligned by the mean electrostatic potential, HSE06's valence-band top lies 0.16 eV below r²SCAN's, and its conduction-band bottom 0.24 eV above r²SCAN's, whose gap is 1.02 eV with the supercell's settings. The chemical potentials are bounded by the crystal's competing phases, calculated in our DFT code with r²SCAN at 0 K. Any lower form of its own formula is ignored. These energies put the crystal 22 meV per atom above its competing phases of other formulas, which is within the functional's error, so it is taken as level with them, which narrows the chemical potentials' range or fixes them.", "p-type limit: −0.40 eV, counted from the valence-band top into the gap, and so inside the band. Only with the Fermi level there would S on As (+) and As on Ga (2+) cost nothing. This is with chemical potentials, counted from the elements at 0 K, of −0.15 eV for Zn, −0.58 eV for Ga, −0.32 eV for As and −1.81 eV for S, in equilibrium with solid GaAs from the Materials Project, solid ZnS from the Materials Project and solid Zn₃As₂ from the Materials Project.", "In that growth, with the Fermi level at the valence-band top, the formation energies, in the order in which the donors would pin it, are 0.40 eV for S on As (+), 0.80 eV for As on Ga (2+), 0.96 eV for interstitial Zn (2+), 0.59 eV for Ga on Zn (+), 1.47 eV for the S vacancy (2+), 2.31 eV for the As vacancy (3+), 2.54 eV for Zn on As (3+), 2.54 eV for Ga on S (3+), 1.75 eV for Zn on S (2+), 2.79 eV for interstitial Ga (3+), 2.37 eV for Zn on As (2+, spin 1/2), 3.67 eV for interstitial As (3+), 1.24 eV for As on Ga (+, spin 1/2), 2.52 eV for the As vacancy (2+, spin 1/2), 2.57 eV for interstitial Ga (2+, spin 1/2), 2.72 eV for Ga on S (2+, spin 1/2), 4.44 eV for S on Ga (3+), 1.64 eV for the S vacancy (+, spin 1/2), 3.63 eV for interstitial As (2+, spin 1/2), 1.83 eV for interstitial Zn (+, spin 1/2), 3.86 eV for S on Ga (2+, spin 1/2), 2.13 eV for Zn on S (+, spin 1/2), 2.51 eV for As on Zn (+), 2.52 eV for the As vacancy (+), 2.55 eV for Zn on As (+), 2.63 eV for interstitial Ga (+), 2.90 eV for interstitial As (+), 3.02 eV for Ga on S (+) and 3.88 eV for S on Ga (+). Where a defect costs more at a greater charge, by these energies it never takes that charge with the Fermi level in the gap. S on As (+) has 1 Zn at 2.40 Å and 3 Ga at 2.46 Å, where As had 1 Zn at 2.41 Å and 3 Ga at 2.44 Å.", "n-type limit: 0.37 eV, counted from the conduction-band bottom into the gap. With the Fermi level there, Zn on Ga (−) costs nothing. This is with chemical potentials, counted from the elements at 0 K, of −0.80 eV for Zn, −0.39 eV for Ga, −0.52 eV for As and −1.16 eV for S, in equilibrium with solid GaAs from the Materials Project, solid ZnS from the Materials Project, solid GaS from the Materials Project and solid ZnGa₂S₄ from the Materials Project.", "In that growth, with the Fermi level at the conduction-band bottom, the formation energies, in the order in which the acceptors would pin it, are −0.37 eV for Zn on Ga (−), −0.69 eV for the Zn vacancy (2−), −0.28 eV for As on S (−), −0.12 eV for the Ga vacancy (3−), 0.31 eV for Ga on As (2−), 0.53 eV for the Ga vacancy (2−, spin 1/2), 1.31 eV for the As vacancy (3−), 1.83 eV for the As vacancy (4−, spin 1/2), 0.60 eV for the Zn vacancy (−, spin 1/2), 1.94 eV for Zn on As (3−), 2.12 eV for the S vacancy (3−, spin 1/2), 0.74 eV for Ga on Zn (−), 1.61 eV for the As vacancy (2−, spin 1/2), 2.50 eV for Ga on S (3−), 1.95 eV for Zn on As (2−, spin 1/2), 2.03 eV for the S vacancy (2−), 1.07 eV for Ga on As (−, spin 1/2), 2.33 eV for Ga on S (2−, spin 1/2), 4.77 eV for Zn on S (4−), 2.51 eV for interstitial S (2−), 4.21 eV for Zn on S (3−, spin 1/2), 4.43 eV for interstitial As (3−), 3.57 eV for Zn on S (2−), 1.86 eV for the As vacancy (−), 4.12 eV for interstitial As (2−, spin 1/2), 2.15 eV for the S vacancy (−, spin 1/2), 2.40 eV for interstitial As (−), 2.40 eV for Zn on As (−), 2.61 eV for Ga on S (−, spin 1) and 3.51 eV for Zn on S (−, spin 1/2). Where a defect costs more at a greater charge, by these energies it never takes that charge with the Fermi level in the gap. Zn on Ga (−) has 1 S at 2.32 Å and 3 As at 2.42 Å, where Ga had 1 S at 2.32 Å and 3 As at 2.43 Å.", "S on Zn (4+), S on Zn (2+), S on Zn (3+), S on Zn (+), As on Zn (3+), As on Zn (2+), Zn on S (4+), Zn on S (3+), Zn on As (5+), Zn on As (4+), Ga on S (5+) and Ga on S (4+) are left out, since each doesn't hold that charge here, and takes electrons from the valence band or from distant atoms. Whether a defect holds a charge was tested only in PBEsol or r²SCAN, so a state that is left out might be held with the Fermi level between r²SCAN's band edge and HSE06's. The p-type limit lies beyond r²SCAN's own band edge, so such a state could pin the Fermi level sooner. A hole or an electron in a wide orbital that is made of a band's own states is taken to move with that band's edge from r²SCAN to HSE06. The formation energies above include that change, which is 0.33 eV for interstitial Ga (3+), 0.16 eV for interstitial Ga (2+, spin 1/2), 0.33 eV for Ga on S (+), 0.16 eV for the Zn vacancy (−, spin 1/2), 0.47 eV for Zn on S (4−) and 0.24 eV for Zn on S (3−, spin 1/2).", "The remaining notes are on the crystal's structure and ground state.", "At its size, the gap in r²SCAN is typically 20 to 40% too narrow, by our tests, and can be under half the real one."]}, "run_times": {"this_property": ["Our DFT code, r²SCAN single point (10 atoms, 49 k-points): 7 s on 4 vCPUs (Intel Xeon 6975P-C).", "Our DFT code, HSE06 single point with band energies (10 atoms, 100 k-points, bands at 2 k-points): 1.9 min on 16 vCPUs (AMD EPYC).", "Our DFT code, r²SCAN single point with band energies (10 atoms, 100 k-points, bands at 4 k-points): 11 s on 4 vCPUs (AMD EPYC).", "Our DFT code, r²SCAN DFPT Γ-point phonons, permittivity and Born charges with their ground state (10 atoms, 121 k-points, 484-point k-mesh for the density and further k-points of its own for the field's response): 3.0 min on 16 vCPUs (AMD EPYC).", "pydefect, finite-size charge corrections, 221 runs: 2 to 4 s each on 4 vCPUs, summing to 7.9 min.", "Its runs, timed or not, include those on the perfect crystal, and any on an element, but not those behind its hull of competing phases."]}}